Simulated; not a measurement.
{"material": "amorphous SiO₂/largely crystalline HfO₂ with an oxide layer of 75% Dy and 25% Y", "family": "dipole layers between amorphous silica and largely crystalline hafnia", "design": {"dopant": "Y", "codopant": "Dy", "share": 75}, "added_cations_1e14_per_cm2": {"Dy": 5.44, "Y": 1.81}, "method": "Learned potentials made this structure. NEP89 quenched the two films, and PET-MAD relaxed them, and then, with every mass set to 25 u, melted the middle of the stack at 5000 K, held it at 3200 K for 4.5 ps, cooled it to 1400 K in 9 ps and then to 100 K, and relaxed it. r²SCAN in our DFT code at 500 eV (PAW, Γ point, dipole correction) then relaxed it for up to 12 steps, towards 0.12 eV/Å. Atoms tagged 0 stayed where the potentials put them, and those tagged 2 moved as one body. The undoped stacks' and crystalline oxides' values were calculated beforehand in our DFT code, with the same PAW files. A threshold shift is the vacuum step of a blank, which is the same stack with a layer of HfO₂, less this stack's. The learned potential is poor for open 4f shells, so it melted Y in place of Dy, and only the DFT relaxation tells the two apart. There Dy is trivalent, with its 4f electrons held in the core, so their levels are left out of the gap.", "check_against_measurements": "This method missed its check: for six elements, differences between mean shifts were 0.32 V off, where 0.25 was allowed and predicting no change gives 0.44. That supports a large change's direction, and not its size. The other quantities are unchecked. Measured with Dy alone, in other stacks: about −0.25 V from a 1 nm cap, of which an unknown share reached the interface (Van Elshocht et al., Journal of Vacuum Science and Technology B 27, 209, 2009). Measured with Y alone, in other stacks: −0.14 V for 0.1 nm of its oxide, and −0.22 V for 0.7 nm (Zheng et al., IEEE Transactions on Electron Devices, 2022).", "limits": "There is no silicon channel, gate metal or fixed charge, and the layer was put at the interface by hand. The potentials have no explicit long-range electrostatics. PET-MAD's energies favour large dipoles more than r²SCAN's do, so it probably exaggerates differences between layers. The slab's free faces can set its gap. The melt's height is fixed by an assumed volume for each oxide, which the added thickness mostly repeats.", "note": "This is one small glass. Its step scatters from glass to glass by 0.6 to 1.2 V, depending on the layer, so only the mean of many is a prediction. A state's shares are as our DFT code divides it among the atoms, and another division would give other shares.", "caution": "Some of these results are doubtful; see the notes after them.", "zero_of_the_shifts": "The blank only adds HfO₂ to HfO₂, which should shift nothing, yet its vacuum step lies 0.26 ± 0.05 V from that of the stack with no layer, for an unknown cause. So the zero of these shifts is unsure by about that much, and those from the blank were mostly more negative than the measured ones.", "threshold_shift_of_all_cells_V": {"mean": -0.321, "standard_error": 0.068, "cells": 128, "mean_from_the_stack_with_no_layer": -0.056}, "r2SCAN": {"vacuum_step_hafnia_less_silica_eV": -1.816, "slab_gap_eV": 3.946, "highest_filled_state_shares": {"Si": 0.04, "O": 0.95, "Hf": 0.0, "Dy": 0.01, "Y": 0.0}, "lowest_empty_state_shares": {"Si": 0.0, "O": 0.39, "Hf": 0.61, "Dy": 0.0, "Y": 0.0}, "threshold_shift_V": -0.326, "largest_force_left_eV_per_angstrom": 0.117, "dopants": {"Dy": {"effective_coordination_number": 5.27, "oxygen_bond_angstrom": 2.261, "share_of_its_oxygens_on_Si": 0.59, "share_of_its_oxygens_on_Hf": 0.44}, "Y": {"effective_coordination_number": 5.55, "oxygen_bond_angstrom": 2.318, "share_of_its_oxygens_on_Si": 0.45, "share_of_its_oxygens_on_Hf": 0.45}}, "Si_O_Si_bridges": 40, "oxygens_on_one_Si": 15, "O_O_bonds": 0}, "structure_from_the_learned_potentials": {"cell_angstrom": [10.5, 10.5, 29.0], "elements": "Si Si O O O Si O Si Si O O Si O O Si O O O O O O Si O O Si Si Si Si O O O Si O O O O Si O Si O O O O O Si O O O Si O O Si O Si O O Si O O O Si O Si O O O O O Si O Si O Hf O Hf O O O O O O O O O Hf Hf Hf Hf O O O O O O O Hf Hf Hf O O O O O Hf Hf O O O O Hf O Hf O O O Hf O Hf Hf O Hf O O Hf O O O O Hf Hf Hf O Hf O O O O O Hf O Hf O O O O O Dy O O O Dy O O Dy O O Y Dy O Dy O Y O Dy", "tags": "11010011101110000100101101000010011000100000001101111100010111110011101111111111112121212122211211222122222122221212212212121221212111212111122211111111111111111111", "positions_angstrom": [[9.82, 4.041, 15.146], [5.63, 7.472, 9.548], [6.332, 1.3, 5.184], [3.737, 4.362, 14.612], [5.314, 8.679, 8.391], [4.929, 1.329, 6.038], [4.018, 0.976, 12.258], [7.511, 3.473, 10.397], [2.57, 7.109, 13.379], [9.841, 3.925, 6.911], [6.08, 9.745, 16.223], [0.978, 9.16, 11.882], [9.941, 1.938, 11.245], [1.359, 10.039, 5.43], [8.41, 9.022, 7.378], [3.289, 8.158, 5.611], [5.456, 6.79, 6.407], [7.441, 4.507, 11.557], [3.045, 9.826, 7.624], [9.927, 9.384, 6.949], [4.466, 6.405, 9.952], [8.284, 3.799, 7.373], [1.939, 1.247, 10.409], [8.443, 10.262, 11.256], [10.483, 0.13, 6.076], [1.417, 5.179, 11.39], [7.74, 1.018, 5.958], [6.879, 6.454, 7.102], [4.402, 2.863, 6.118], [0.426, 1.409, 6.946], [10.455, 5.664, 11.709], [3.821, 6.833, 6.39], [3.861, 0.31, 5.347], [6.275, 9.191, 13.289], [8.546, 4.314, 14.199], [8.003, 7.577, 6.773], [0.567, 2.962, 7.337], [3.082, 6.84, 7.868], [0.847, 2.427, 10.48], [7.867, 2.301, 6.945], [8.279, 9.181, 8.97], [9.19, 0.723, 5.205], [6.716, 6.516, 8.721], [3.444, 5.372, 5.763], [4.472, 10.071, 8.397], [1.948, 3.514, 6.763], [0.026, 8.848, 10.607], [4.276, 0.083, 9.891], [2.856, 9.693, 5.993], [2.3, 6.89, 14.983], [6.855, 2.086, 10.68], [3.322, 5.764, 9.039], [5.767, 8.124, 11.037], [9.4, 0.694, 12.201], [8.104, 3.951, 8.964], [0.556, 2.949, 8.955], [3.469, 4.04, 6.713], [4.021, 7.796, 13.161], [7.447, 10.14, 6.74], [5.951, 4.757, 16.385], [5.606, 7.811, 12.675], [2.464, 9.476, 11.383], [2.33, 3.73, 15.153], [2.498, 5.786, 12.459], [3.98, 4.497, 8.218], [5.157, 0.792, 7.571], [1.988, 5.538, 9.883], [1.234, 8.02, 13.023], [3.176, 0.398, 11.045], [7.414, 4.981, 6.677], [8.877, 8.885, 10.458], [8.299, 7.59, 11.114], [7.581, 6.696, 19.671], [9.5, 7.73, 20.046], [7.786, 1.379, 19.663], [2.457, 2.13, 15.433], [2.511, 10.086, 16.33], [2.227, 4.521, 16.616], [7.746, 7.938, 18.086], [4.549, 2.438, 17.912], [4.103, 5.019, 18.278], [9.508, 2.718, 20.015], [2.482, 9.668, 23.808], [5.916, 8.004, 20.02], [2.48, 2.984, 22.282], [2.274, 4.046, 18.621], [5.979, 8.233, 22.288], [9.465, 9.235, 18.37], [4.23, 6.83, 21.802], [5.985, 2.754, 20.129], [9.481, 9.664, 23.812], [7.73, 9.352, 21.995], [2.479, 1.608, 23.754], [0.696, 10.381, 18.183], [0.769, 7.798, 17.948], [4.232, 0.319, 23.379], [2.571, 9.311, 18.204], [9.477, 3.739, 17.984], [2.48, 6.858, 23.757], [0.73, 9.351, 21.992], [0.733, 6.831, 21.801], [6.076, 0.215, 19.833], [0.73, 4.102, 21.989], [5.98, 2.985, 22.282], [7.731, 0.317, 23.38], [2.478, 4.416, 23.808], [7.728, 6.832, 21.801], [2.489, 5.523, 20.036], [4.229, 1.58, 21.798], [7.731, 5.568, 23.381], [0.733, 1.58, 21.796], [9.48, 2.984, 22.282], [0.412, 4.971, 18.865], [5.982, 4.413, 23.811], [9.503, 0.114, 19.97], [4.23, 5.568, 23.383], [7.732, 1.58, 21.797], [6.169, 9.361, 18.208], [0.731, 5.567, 23.38], [9.481, 6.855, 23.755], [0.747, 1.26, 19.733], [4.231, 4.102, 21.994], [2.476, 8.036, 20.076], [9.48, 8.234, 22.286], [2.554, 0.222, 19.767], [4.233, 9.354, 21.991], [9.48, 1.604, 23.75], [0.843, 2.483, 18.082], [2.481, 8.234, 22.285], [4.351, 1.322, 19.636], [0.731, 0.319, 23.378], [1.509, 3.554, 11.409], [4.212, 6.607, 19.663], [0.837, 3.999, 14.454], [5.98, 9.662, 23.816], [4.025, 7.687, 17.905], [9.481, 4.414, 23.809], [2.542, 2.711, 20.123], [6.058, 3.999, 18.323], [7.876, 10.48, 18.107], [0.861, 6.746, 19.705], [5.981, 1.602, 23.749], [7.731, 4.102, 21.992], [5.978, 6.853, 23.757], [5.935, 5.488, 19.798], [6.261, 6.441, 13.274], [8.581, 6.144, 12.614], [0.249, 10.39, 12.698], [7.662, 2.664, 18.071], [5.763, 1.972, 14.384], [0.723, 0.904, 16.209], [8.086, 5.093, 18.618], [9.868, 5.191, 16.339], [3.976, 5.939, 16.255], [9.685, 2.692, 16.089], [8.95, 7.585, 14.401], [6.18, 4.117, 14.302], [6.159, 0.838, 12.443], [8.441, 0.856, 13.497], [0.12, 7.316, 15.685], [9.738, 9.447, 16.271], [4.424, 0.951, 16.003], [4.348, 10.35, 18.114], [7.874, 9.448, 14.861]]}, "structure_after_r2SCAN": {"cell_angstrom": [10.5, 10.5, 29.0], "elements": "Si Si O O O Si O Si Si O O Si O O Si O O O O O O Si O O Si Si Si Si O O O Si O O O O Si O Si O O O O O Si O O O Si O O Si O Si O O Si O O O Si O Si O O O O O Si O Si O Hf O Hf O O O O O O O O O Hf Hf Hf Hf O O O O O O O Hf Hf Hf O O O O O Hf Hf O O O O Hf O Hf O O O Hf O Hf Hf O Hf O O Hf O O O O Hf Hf Hf O Hf O O O O O Hf O Hf O O O O O Dy O O O Dy O O Dy O O Y Dy O Dy O Y O Dy", "tags": "11010011101110000100101101000010011000100000001101111100010111110011101111111111112121212122211211222122222122221212212212121221212111212111122211111111111111111111", "positions_angstrom": [[10.243, 4.171, 14.745], [5.636, 7.479, 9.516], [6.332, 1.3, 5.184], [4.14, 4.508, 14.13], [5.314, 8.679, 8.391], [4.929, 1.329, 6.038], [4.062, 0.852, 12.307], [7.477, 3.523, 10.372], [2.776, 7.228, 13.2], [9.841, 3.925, 6.911], [6.411, 9.951, 15.866], [1.036, 9.188, 11.807], [10.05, 2.028, 11.221], [1.359, 10.039, 5.43], [8.41, 9.022, 7.378], [3.289, 8.158, 5.611], [5.456, 6.79, 6.407], [7.412, 4.521, 11.57], [3.045, 9.826, 7.624], [9.927, 9.384, 6.949], [4.477, 6.417, 9.951], [8.284, 3.799, 7.373], [2.041, 1.314, 10.422], [8.553, 10.339, 11.188], [10.483, 0.13, 6.076], [1.501, 5.26, 11.307], [7.74, 1.018, 5.958], [6.879, 6.454, 7.102], [4.402, 2.863, 6.118], [0.426, 1.409, 6.946], [10.57, 5.78, 11.67], [3.821, 6.833, 6.39], [3.861, 0.31, 5.347], [6.508, 9.256, 13.145], [8.917, 4.36, 13.866], [8.003, 7.577, 6.773], [0.567, 2.962, 7.337], [3.082, 6.84, 7.868], [0.948, 2.493, 10.459], [7.867, 2.301, 6.945], [8.279, 9.181, 8.97], [9.19, 0.723, 5.205], [6.716, 6.516, 8.721], [3.444, 5.372, 5.763], [4.472, 10.071, 8.397], [1.948, 3.514, 6.763], [0.06, 8.843, 10.571], [4.355, 0.128, 9.889], [2.856, 9.693, 5.993], [2.597, 6.952, 14.783], [6.853, 2.117, 10.571], [3.344, 5.773, 9.022], [5.836, 8.192, 10.948], [9.514, 0.778, 12.121], [8.104, 3.951, 8.964], [0.556, 2.949, 8.955], [3.469, 4.04, 6.713], [4.198, 7.961, 13.026], [7.447, 10.14, 6.74], [6.377, 4.885, 15.929], [5.785, 7.911, 12.576], [2.497, 9.46, 11.223], [2.752, 3.884, 14.722], [2.66, 5.96, 12.225], [3.98, 4.497, 8.218], [5.157, 0.792, 7.571], [1.961, 5.559, 9.768], [1.37, 8.111, 12.997], [3.236, 0.396, 11.034], [7.414, 4.981, 6.677], [8.919, 8.925, 10.428], [8.303, 7.649, 11.065], [8.057, 6.942, 19.19], [9.963, 7.994, 19.582], [8.233, 1.627, 19.195], [2.844, 2.289, 14.999], [2.923, 10.238, 15.884], [2.733, 4.672, 16.173], [8.188, 8.177, 17.602], [4.956, 2.689, 17.48], [4.577, 5.279, 17.812], [9.968, 2.984, 19.556], [2.96, 9.944, 23.329], [6.387, 8.26, 19.568], [2.958, 3.26, 21.803], [2.753, 4.282, 18.16], [6.458, 8.509, 21.809], [9.908, 9.486, 17.942], [4.708, 7.105, 21.323], [6.448, 3.013, 19.663], [9.96, 9.94, 23.334], [8.208, 9.627, 21.516], [2.958, 1.884, 23.276], [1.133, 10.62, 17.731], [1.207, 8.036, 17.509], [4.71, 0.594, 22.9], [3.001, 9.528, 17.769], [9.949, 3.961, 17.558], [2.959, 7.134, 23.278], [1.209, 9.627, 21.513], [1.211, 7.106, 21.322], [6.523, 0.482, 19.395], [1.208, 4.377, 21.51], [6.458, 3.261, 21.803], [8.21, 0.593, 22.902], [2.956, 4.692, 23.33], [8.207, 7.107, 21.322], [2.967, 5.779, 19.564], [4.707, 1.856, 21.319], [8.209, 5.844, 22.902], [1.211, 1.855, 21.318], [9.959, 3.26, 21.803], [0.888, 5.216, 18.402], [6.46, 4.688, 23.332], [9.95, 0.378, 19.517], [4.708, 5.844, 22.904], [8.21, 1.856, 21.319], [6.579, 9.602, 17.82], [1.209, 5.843, 22.901], [9.959, 7.131, 23.276], [1.206, 1.512, 19.265], [4.709, 4.378, 21.515], [2.942, 8.288, 19.606], [9.959, 8.51, 21.807], [2.979, 0.466, 19.333], [4.712, 9.63, 21.512], [9.959, 1.88, 23.272], [1.328, 2.726, 17.641], [2.96, 8.51, 21.806], [4.777, 1.581, 19.185], [1.21, 0.594, 22.899], [1.619, 3.639, 11.356], [4.68, 6.856, 19.182], [1.251, 4.163, 14.052], [6.458, 9.938, 23.337], [4.502, 7.932, 17.438], [9.959, 4.69, 23.33], [3.023, 2.965, 19.672], [6.513, 4.232, 17.862], [8.31, 10.712, 17.65], [1.328, 6.977, 19.241], [6.46, 1.878, 23.27], [8.209, 4.378, 21.513], [6.456, 7.129, 23.278], [6.41, 5.753, 19.309], [6.382, 6.54, 13.21], [8.708, 6.25, 12.556], [0.354, 10.445, 12.62], [8.123, 2.902, 17.612], [6.003, 2.054, 14.006], [1.124, 1.044, 15.726], [8.572, 5.339, 18.17], [10.293, 5.354, 15.902], [4.475, 6.129, 15.775], [10.158, 2.84, 15.698], [9.161, 7.702, 14.165], [6.472, 4.148, 13.85], [6.241, 0.799, 12.24], [8.57, 0.974, 13.396], [0.456, 7.505, 15.321], [10.17, 9.646, 15.852], [4.752, 1.099, 15.586], [4.756, 10.588, 17.718], [8.192, 9.599, 14.649]]}, "notes_on_the_results": {"known_limit": "Where our DFT code holds a lanthanide's 4f shell in the core, it uses pslibrary's PAW files with an added f projector. That projector was set by agreement with VASP, so a repeat in VASP isn't wholly independent. "}, "run_times": ["melt and quench of 2 cells with the learned potential PET-MAD, 64 runs (164 atoms): 2,912 to 4,964 s each on 4 vCPUs (AMD EPYC, Intel Xeon).", "r²SCAN relaxation in our DFT code, 128 runs (164 atoms): 131 to 1,145 s each on 16 vCPUs (AMD EPYC, Intel Xeon).", "HSE06 single point in our DFT code, 4 runs (164 atoms): 548 to 1,209 s each on 16 vCPUs (AMD EPYC, Intel Xeon)."]}